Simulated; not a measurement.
{"formula": "C13H9NOS", "space_group": "P2_1", "property": "Bader charges", "method": {"name": "r²SCAN+rVV10, with Bader's analysis of the density", "program": "our DFT code", "known_error": "In our tests on over 100 crystals, our DFT code's and VASP's mean charges of an element differed by 0.01 e in the median, and by about 0.3 e at most, in perchlorates, where our DFT code's match a calculation with all the electrons."}, "notes": ["Sites are numbered by element in the order of the structure's list, and are given only where an element's atoms differ by 0.05 e or more.", "A Bader charge is not an oxidation state: in a salt it's usually smaller, and in an alloy it also counts how the atoms share the space.", "Our own script averages the atoms' charges, and gives any maximum of the density on a bond between two like atoms of a non-metal or metalloid to those atoms.", "The remaining notes are on the crystal's structure and ground state.", "In a crystal of molecules, the gap in r²SCAN+rVV10 was typically 35 to 45% narrower than by G₀W₀ in our tests."], "values": {"mean_charges_e": {"C": 0.13, "H": 0.07, "O": -1.2, "N": -1.28, "S": 0.22}, "charges_of_unlike_sites_e": {"C1": 0.0, "C2": -0.01, "C3": -0.02, "C4": -0.02, "C5": -0.02, "C6": -0.21, "C7": 0.58, "C8": 0.43, "C9": -0.03, "C10": -0.02, "C11": 1.0, "C12": 0.0, "C13": -0.03, "H1": 0.03, "H2": 0.11, "H3": 0.06, "H4": 0.05, "H5": 0.05, "H6": 0.09, "H7": 0.08, "H8": 0.09, "H9": 0.03}, "mean_basin_volumes_Å3": {"C": 9.7, "H": 6.4, "O": 18.4, "N": 15.7, "S": 23.8}}, "structure": {"cell": {"a": 3.817, "b": 12.345, "c": 10.344, "beta": 94.8}, "sites": [["C", "2a", 0.0728, 0, 0.3268], ["C", "2a", 0.0813, 0.2023, 0.2856], ["C", "2a", 0.0732, 0.8086, 0.3718], ["C", "2a", 0.1057, 0.3973, 0.2584], ["C", "2a", 0.0985, 0.8881, 0.8595], ["C", "2a", 0.123, 0.6943, 0.8335], ["C", "2a", 0.1338, 0.2932, 0.7452], ["C", "2a", 0.1311, 0.4754, 0.7885], ["C", "2a", 0.1723, 0.9123, 0.4071], ["C", "2a", 0.1933, 0.3051, 0.329], ["C", "2a", 0.192, 0.109, 0.3674], ["C", "2a", 0.2111, 0.7878, 0.9056], ["C", "2a", 0.2532, 0.1825, 0.7875], ["H", "2a", 0.1354, 0.159, 0.8764], ["H", "2a", 0.1522, 0.7397, 0.4323], ["H", "2a", 0.1713, 0.9595, 0.9166], ["H", "2a", 0.1978, 0.4758, 0.2942], ["H", "2a", 0.1867, 0.1229, 0.7118], ["H", "2a", 0.3278, 0.93, 0.497], ["H", "2a", 0.3524, 0.3082, 0.4204], ["H", "2a", 0.3739, 0.7832, 0.9966], ["H", "2a", 0.5376, 0.1816, 0.8101], ["O", "2a", 0.3844, 0.1211, 0.4683], ["N", "2a", 0.2335, 0.3755, 0.8236], ["S", "2a", 0.2804, 0.5729, 0.9018]], "relaxed_in": "r²SCAN+rVV10", "starting_structure": "a measured one from the Crystallography Open Database"}, "ground_state": {"method": "r²SCAN+rVV10", "program": "our DFT code", "energy_above_hull_meV_per_atom": 198, "magnetic_order": "none"}, "run_times": {"this_property": ["Our DFT code, r²SCAN+rVV10 single point with Bader charges (50 atoms, 80 k-points): 39 s on 16 vCPUs (Intel Xeon)."]}}